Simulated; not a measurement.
{"formula": "GaTaO4", "space_group": "P2/c", "property": "point defect", "of": {"defect": "Mg on Ga's site"}, "method": {"name": "DD-RSH-CAM supercell at one k-point, with the atoms relaxed from where r²SCAN left them after a search in PBEsol, and corrected for its size, with r²SCAN's changes of energy in a larger supercell of 192 atoms", "program": "VASP 6.6.1, with our DFT code for the band gap and the permittivities, and pydefect 0.10.1 for the correction", "known_error": "Four deep acceptors' levels were 0.4 to 1.2 eV deeper than measured; those tests had no larger supercell and no relaxation in the hybrid."}, "notes": ["Charges from +1 to −1 were calculated, in a supercell of 96 atoms whose images lie 10.7 Å apart. There, at one mean-value k-point, away from Γ, VASP relaxed 19 defect structures with PBEsol, and then, with r²SCAN, the best at each charge that the defect held. A relaxation stops, often at its first step in the second functional, once it is predicted to gain under 4 meV more in the first or 8 meV in the second, and that gain is counted. One that runs out of steps may have up to 50 meV left. The size correction (after Kumagai and Oba) uses a static permittivity of 19 to 26 by axis.", "This Mg has no valence electron left to give once the defect's charge is −1, so at +1 the further holes are on the host's atoms. Only the nearest neighbours are listed, so longer bonds may be left out.", "The remaining notes are on the crystal's structure and ground state.", "In a wide-gap oxide of Ti, V, Nb, Ta, Mo or W, the gap in r²SCAN is typically 0 to 15% below the measured edge of absorption, by our tests."], "caution": "Some of these results are doubtful; see the notes after them.", "structure": {"cell": {"a": 4.595, "b": 5.574, "c": 4.966, "beta": 90.53}, "sites": [["Ga", "2e", 0, 0.1617, 0.25], ["Ta", "2f", 0.5, 0.6797, 0.25], ["O", "4g", 0.229, 0.1139, 0.9206], ["O", "4g", 0.2718, 0.386, 0.4194]], "relaxed_in": "r²SCAN", "starting_structure": "a calculated one from the Materials Cloud three-dimensional crystals database, as copied in the data set Massive Atomic Diversity"}, "values": {"host_band_gap_eV": 6.35, "stable_charges": [1, 0, -1], "transition_levels": [{"charges": "+1/0", "above_valence_band_eV": 1.61, "below_conduction_band_eV": 4.74}, {"charges": "0/-1", "above_valence_band_eV": 1.71, "below_conduction_band_eV": 4.64}], "capture_of_a_carrier": {"charge_before": 0, "captures": "electron", "zero_phonon_line_eV": 4.64, "relaxation_energy_eV": 1.67, "mean_phonon_energy_meV": 56, "huang_rhys_factor": 29.9, "classical_barrier_to_nonradiative_capture_eV": 1.32, "emission_peak_if_radiative_eV": 2.97, "emission_width_at_300_K_eV": 0.81}}, "ground_state": {"method": "r²SCAN", "program": "our DFT code", "energy_above_hull_meV_per_atom": 0, "magnetic_order": "none"}, "notes_on_the_results": {"notes": ["VASP then relaxed the perfect cell and three of the defect's structures in DD-RSH-CAM, on the same lattice. The perfect cell's atoms moved by up to 0.02 Å, which gained 0.19 eV, and the defect's structures were given the same moves beforehand. The valence-band top is the perfect cell's highest level, moved by r²SCAN's step from its k-point to the true top. The gap of 6.35 eV is DD-RSH-CAM's by our DFT code on r²SCAN's structure, plus the 0.09 eV by which relaxing widened it at the cell's k-point. These values leave out spin–orbit coupling, which hardly changes the ground state's gap. DD-RSH-CAM's share of exact exchange falls from 100% at short range to 22% at long range, which is the inverse of the crystal's electronic permittivity, and is half way between at 0.3 Å. Where a band edge is made of d levels whose shell isn't full, DD-RSH-CAM's gap can be far too wide: by 1 to 3 eV in the monoxides from MnO to NiO (Liu et al., 2020, J. Phys.: Condens. Matter 32, 015502). In our tests it is 0.7 eV too wide in TiO₂, whose shell is empty, and in LiCoO₂, whose cobalt has no moment, it is 6.5 eV where HSE06 gives 4.2.", "With r²SCAN, VASP also relaxed the states that are stable or nearly so in a larger supercell, of 192 atoms whose images lie 13.5 Å apart, and corrected them likewise. That changed their energies by +0.06 eV at +1, −0.02 eV at 0 and +0.01 eV at −1. DD-RSH-CAM wasn't run in that cell, and its energies at those charges are given the same changes.", "As the Fermi level rises through the gap, the defect's charge goes from +1 to 0, then −1. (+1/0) lies 1.61 eV above the valence-band top and 4.74 eV below the conduction-band bottom. (0/−1) lies 1.71 eV above the valence-band top and 4.64 eV below the conduction-band bottom.", "Counting from the valence-band top, the study from r²SCAN's energies, in HSE06's gap of 5.1 eV, has (+1/0) unsettled at 0.61 eV; (0/−1) at 0.92 eV. That puts (0/−1) 4.22 eV below HSE06's conduction-band bottom. That study's energy at a charge of 0 isn't plain r²SCAN's, whose self-interaction tends to spread a carrier. The trapped hole's energy is taken from its orbital, as calculated in the same structure without that carrier.", "At a charge of −1, it has 6 O at 2.04 to 2.11 Å, where Ga had 6 O at 1.96 to 2.05 Å. At a charge of 0, with one unpaired electron and 78% of the atoms' spin on one O, it has 6 O at 2.02 to 2.09 Å, where Ga had 6 O at 1.96 to 2.05 Å. At a charge of +1, it has 6 O at 1.94 to 2.12 Å, where Ga had 6 O at 1.96 to 2.05 Å, and two O have formed a bond of 1.46 Å.", "The defect's own relaxation in DD-RSH-CAM gained 0.04 eV at +1, 0.04 eV at 0 and 0.02 eV at −1. With self-interaction taken out, the study in r²SCAN traps a hole 0.92 eV from the valence-band top, at a charge of 0. Methods can differ by half an eV or more on such a carrier, even on one structure.", "At a charge of 0 the defect can capture an electron from the conduction-band bottom, which frees 4.64 eV. The atoms then move, by 3.2 amu^½ Å in mass-weighted distance, and give 1.67 eV to phonons, so the emission peaks at 2.97 eV. Of that relaxation, 0.34 eV is the correction for the cell's size, mostly for the ions' polarisation beyond it. The motion and its forces are only those within the cell. By the forces that set off that motion, the phonons' mean energy is 56 meV, and so the Huang–Rhys factor is 30. That makes the band 0.72 eV wide at half its height in the cold, and 0.81 eV at 300 K. The two states' parabolas cross 1.3 eV up, which is the classical barrier to capture without light. Any error in DD-RSH-CAM's gap passes into these energies. Stiff modes rule the phonons' mean energy, so the Huang–Rhys factor is a lower bound. This hybrid's light wasn't checked against measurement.", "The charge 0 is stable by only 0.05 eV, which is within this method's error, so it may not be stable at all. In the study in r²SCAN, the last hole at a charge of +1 is bound hardly more deeply, if at all, than one that traps itself in the perfect crystal, which gains 0.68 eV with its self-interaction avoided. So it may belong or pass to the host, and that charge may not be stable."]}, "run_times": {"this_property": ["Our DFT code, r²SCAN DFPT permittivity and Born charges with their ground state (12 atoms, 72 k-points, further k-points of its own for the field's response): 9 s on 16 vCPUs (AMD EPYC).", "Our DFT code, RPA@r²SCAN dielectric matrix at one q-point with its ground state (12 atoms, 4 k-points, 1,142 empty bands, 150 eV screening cutoff): 16 s on 16 vCPUs (AMD EPYC).", "Our DFT code, DD-RSH-CAM single point (12 atoms, 48 k-points): 25 s on 16 vCPUs (AMD EPYC).", "Our DFT code, DD-RSH-CAM's screened stand-in single point with band energies (12 atoms, 48 k-points, bands at 11 k-points): 72 s on 16 vCPUs (AMD EPYC).", "Our DFT code, r²SCAN single point (12 atoms, 72 k-points): 7 s on 4 vCPUs (Intel Xeon 6975P-C).", "Our DFT code, HSE06 single point with band energies (12 atoms, 48 k-points, bands at 11 k-points): 92 s on 16 vCPUs (AMD EPYC).", "Our DFT code, r²SCAN single point with band energies (12 atoms, 160 k-points, bands at 4 k-points): 10 s on 4 vCPUs (AMD EPYC).", "Our DFT code, r²SCAN DFPT Γ-point phonons, permittivity and Born charges with their ground state (12 atoms, 72 k-points, further k-points of its own for the field's response): 22 s on 16 vCPUs (AMD EPYC).", "pydefect, finite-size charge corrections, 32 runs: 2 to 3 s each on 4 vCPUs, summing to 75 s.", "Its runs, timed or not, include those on the perfect crystal, and the semilocal search for the defect's structures."]}}